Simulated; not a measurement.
{"material": "Al0.75Sc0.25N with Hf on 18.8% of the cation sites and compensating vacancies on 6.25% of the cation sites, stress-free", "wanted": "its permittivity, stiffness and piezoelectric constants", "series": ["Wurtzites with 9 Hf on cation sites and 3 cation vacancies, in a cell of 48 formula units, stress-free: the host changes", "Al0.75Sc0.25N with 3n Hf on cation sites and n cation vacancies, in a cell of 48 formula units, stress-free: the number n changes", "Al0.75Sc0.25N with 9 X on cation sites and 3 cation vacancies, in a cell of 48 formula units, stress-free: the element X changes"], "method": "Plane-wave PAW DFT in our DFT code, at 0 K, in a neutral periodic cell of 48 formula units, Al24Sc12Hf9N48, with a smooth cutoff centred at 570 eV (510 in HSE06). Structures were searched with the learned potential PET-MAD, and relaxed on the forces of r²SCAN+rVV10. The cations are in one fixed quasi-random arrangement. Vacancies and guest anions are on the lowest sites that a search of the stress-free phase found. The cell's a and c are relaxed, and it keeps its hexagonal shape. Values in r²SCAN, PBEsol, LDA and HSE06 are each relaxed again in that functional, on its own lattice. Gaps are between the last filled and the first empty level on four k-points that include Γ, after a search for lower electronic states. Optical permittivities and Born charges are by perturbation theory, on k-points that our DFT code refines. The ions' harmonic response, the stiffness and the Berry phases are by finite differences on the k-point (¼, ¼, ¼), and in HSE06 on those four points.", "definitions": "Permittivities are relative and at fixed strain, stiffnesses are at fixed field, and piezoelectric constants are the proper ones. All are those of one domain, with no part from moving walls, hopping defects or a change of phase. Axis 3 is c, from a cation to the anion that it bonds along c, and the tensors are averaged about it. d33f = e33/C33 and e31f = e31 − e33·C13/C33 are a clamped film's, kt² = e33²/(e33² + ε₀·ε33·C33), and the sound speed is the longitudinal one at open circuit. The effective polar frequency is that at which one vibration with all the Born charges' strength would give the ions' part of the permittivity. The shifts are means along axis 3, for a field or a strain along it, and linearity is tested only there. Coordinations are Hoppe's effective ones.", "known_errors": ["Mean errors of r²SCAN+rVV10 against measurements at room temperature, with marks that were set beforehand: undoped wurtzites' stiffness, 5% on 15 values (mark 10%); undoped wurtzites' piezoelectric constants, 17% on 6 values (mark 20%); undoped wurtzites' static permittivity, 8% on 5 values (mark 15%); AlScN's stiffness, 5% on 14 values (mark 10%) and 8% on 6 changes with doping (mark 50%); AlScN's piezoelectric constants e, 10% on 11 values (mark 20%) and 22% on 2 changes with doping (mark 50%); AlScN's piezoelectric constants d, 13% on 7 values (mark 30%); d33 in wurtzite alloys other than AlScN, 57% on 4 values (mark 30%), which misses; their gain in d33, 37% on 6 changes with doping (mark 50%); AlN alloys' coupling, 36% on 7 values (mark 30%) and 65% on 2 changes with doping (mark 50%), which misses; AlN alloys' sound speed, 6% on 5 values (mark 7%) and 20% on 3 changes with doping (mark 50%); AlN alloys' static permittivity, 19% on 8 values (mark 20%); wurtzites' optical permittivity, 12% on 11 values (mark 10%) and 37% on 5 changes with doping (mark 50%), which misses.", "For AlN and its alloys alone, the sizes were off by these amounts: static permittivity −35 to +15% (9 values); constants e −13 to +24% (14 values); constants d −22 to +28% (9 values); coupling −4 to +94% (7 values); stiffness −16 to +14% (19 values); optical permittivity −6 to −3% (3 values).", "Most alloys' measured values are films' or resonators', and laboratories differ by up to about half, so that error may not all be the method's. Strained films, GaN's piezoelectric constants and hosts other than AlN, GaN and ZnO weren't checked against measurements.", "Against denser k-meshes, in three alloys, the semilocal permittivities, stiffnesses and e33 moved by 0.2% at most, and the shears' e by under 2%.", "In 8 polar cells VASP, along our DFT code's patterns of shifts, differed on average by 12.6% in the ions' part of ε33, 1.2% in e33 and 0.3% in C33.", "In 12 nitride alloys, the standard deviation between two or three quasi-random arrangements was 0 to 8% in e33, 1 to 12% in d33f and 0 to 5% in ε33."], "phases": {"wurtzite": {"static_permittivity_33": {"r²SCAN+rVV10": 30.51, "r²SCAN": 29.75, "HSE06": 29.99}, "static_permittivity_11": {"r²SCAN+rVV10": 10.42, "r²SCAN": 10.45, "HSE06": 10.19}, "optical_permittivity_33": {"r²SCAN+rVV10": 5.92, "r²SCAN": 5.87, "HSE06": 5.54}, "optical_permittivity_11": {"r²SCAN+rVV10": 5.42, "r²SCAN": 5.39, "HSE06": 5.11}, "e33_C_per_m2": {"r²SCAN+rVV10": 4.3, "r²SCAN": 3.99, "HSE06": 4.31}, "e31_C_per_m2": {"r²SCAN+rVV10": -0.76, "r²SCAN": -0.71, "HSE06": -0.71}, "e15_C_per_m2": {"r²SCAN+rVV10": -0.03, "r²SCAN": -0.03, "HSE06": -0.01}, "d33_pm_per_V": {"r²SCAN+rVV10": 62.4, "r²SCAN": 51.4, "HSE06": 63.7}, "d31_pm_per_V": {"r²SCAN+rVV10": -20.6, "r²SCAN": -16.9, "HSE06": -20.9}, "d15_pm_per_V": {"r²SCAN+rVV10": -0.2, "r²SCAN": -0.2, "HSE06": -0.1}, "d33f_pm_per_V": {"r²SCAN+rVV10": 27.21, "r²SCAN": 24.3, "HSE06": 27.58}, "e31f_C_per_m2": {"r²SCAN+rVV10": -4.44, "r²SCAN": -3.91, "HSE06": -4.43}, "thickness_coupling_kt2_percent": {"r²SCAN+rVV10": 30.2, "r²SCAN": 26.9, "HSE06": 30.9}, "C33_GPa": {"r²SCAN+rVV10": 158, "r²SCAN": 164, "HSE06": 156}, "C11_GPa": {"r²SCAN+rVV10": 276, "r²SCAN": 275, "HSE06": 277}, "C12_GPa": {"r²SCAN+rVV10": 171, "r²SCAN": 166, "HSE06": 167}, "C13_GPa": {"r²SCAN+rVV10": 135, "r²SCAN": 131, "HSE06": 135}, "C44_GPa": {"r²SCAN+rVV10": 120, "r²SCAN": 119, "HSE06": 123}, "sound_speed_along_c_km_per_s": {"r²SCAN+rVV10": 6.66, "r²SCAN": 6.65, "HSE06": 6.66}, "gap_eV": {"r²SCAN+rVV10": 2.29, "r²SCAN": 2.27, "HSE06": 3.1}, "lattice_constants_A": {"r²SCAN+rVV10": [3.425, 4.618], "r²SCAN": [3.426, 4.646], "HSE06": [3.431, 4.612]}, "no_value": {"PBEsol": "It flattened into the non-polar layered structure. It ended with a mean buckling of 0.11 Å, 12 columns flat, and its atoms 0.15 Å rms sideways from their sites.", "LDA": "It had 1 of its 24 columns turn over. It ended with a mean buckling of 0.1 Å, 12 columns flat, and its atoms 0.15 Å rms sideways from their sites."}, "what_explains_them_in_r²SCAN+rVV10": {"c_over_a": 1.348, "mean_u": 0.4529, "least_and_most_buckling_of_a_column_A": [-0.1, 0.43], "volume_per_cation_site_A3": 23.46, "density_g_per_cm3": 5.112, "by_element": {"Al": {"coordination": 3.9, "bond_A": 1.92, "bader_charge_e": 2.5, "born_charge_11_33_e": [2.68, 3.0], "shift_against_N_pm_per_MV_per_cm": 0.97, "shift_against_N_pm_per_percent_of_strain": 2.52}, "Hf": {"coordination": 4.6, "bond_A": 2.094, "bader_charge_e": 2.37, "born_charge_11_33_e": [3.86, 4.73], "shift_against_N_pm_per_MV_per_cm": 1.0, "shift_against_N_pm_per_percent_of_strain": 1.07}, "Sc": {"coordination": 4.4, "bond_A": 2.114, "bader_charge_e": 1.89, "born_charge_11_33_e": [3.1, 3.58], "shift_against_N_pm_per_MV_per_cm": 1.01, "shift_against_N_pm_per_percent_of_strain": 2.09}, "N": {"coordination": 3.7, "bond_A": 1.988, "bader_charge_e": -2.17, "born_charge_11_33_e": [-2.84, -3.28]}}, "largest_shear_stress_that_the_held_shape_leaves_GPa": 1.1, "vacancies'_and_guest_anions'_sites": [{"what": "cation vacancy", "bonded_sites": ["N", "N", "N", "N"], "nearest_dopant_A": 3.0, "nearest_vacancy_A": 5.7}, {"what": "cation vacancy", "bonded_sites": ["N", "N", "N", "N"], "nearest_dopant_A": 3.0, "nearest_vacancy_A": 5.7}, {"what": "cation vacancy", "bonded_sites": ["N", "N", "N", "N"], "nearest_dopant_A": 3.0, "nearest_vacancy_A": 5.7}], "effective_polar_frequency_11_33_per_cm": [581, 300], "ions'_part_of_the_permittivity_33": {"linear": 24.58, "between fields of ±1 MV/cm": 24.48}, "with_the_ions_clamped": {"e33_C_per_m2": -0.08, "C33_GPa": 357}, "ions'_part_of_e33_C_per_m2": {"linear": 4.38, "between strains of ±0.5%": 4.38}}}}, "changes": {"from": "AlN with Sc on 25% of the cation sites, stress-free", "the wurtzite phase's static permittivity along c": {"r²SCAN+rVV10": 18.54, "r²SCAN": 17.77, "HSE06": 18.13, "methods_agree_on_the_sign": "yes"}, "the wurtzite phase's e33, in C/m²": {"r²SCAN+rVV10": 2.05, "r²SCAN": 1.82, "HSE06": 2.04, "methods_agree_on_the_sign": "yes"}, "the wurtzite phase's d33 with its plane clamped, in pm/V": {"r²SCAN+rVV10": 18.15, "r²SCAN": 15.64, "HSE06": 18.38, "methods_agree_on_the_sign": "yes"}, "the wurtzite phase's thickness coupling kt², in %": {"r²SCAN+rVV10": 14.1, "r²SCAN": 11.9, "HSE06": 14.3, "methods_agree_on_the_sign": "yes"}, "the wurtzite phase's C33, in GPa": {"r²SCAN+rVV10": -90, "r²SCAN": -87, "HSE06": -90, "methods_agree_on_the_sign": "yes"}}, "r²SCAN+rVV10_structure_of_the_wurtzite_phase": {"cell_A": [[10.275, 0.0, 0.0], [0.0, 11.864, 0.0], [0.0, 0.0, 9.236]], "fractional_positions": {"Al": "0.9963 0.9966 0.0234; 0.1637 0.2544 0.0356; 0.9971 0.1501 0.2514; 0.9984 0.0010 0.5029; 0.0042 0.1604 0.7700; 0.0066 0.4861 0.0167; 0.1570 0.9218 0.2637; 0.0150 0.4952 0.4393; 0.1598 0.7527 0.5190; 0.9938 0.6713 0.7763; 0.1541 0.9229 0.7544; 0.3369 0.1631 0.2578; 0.5058 0.4102 0.2781; 0.5018 0.2465 0.5017; 0.3357 0.4969 0.0321; 0.5014 0.7537 0.0089; 0.4899 0.9215 0.2532; 0.4916 0.7605 0.5127; 0.4983 0.9178 0.7668; 0.8426 0.2434 0.0174; 0.6618 0.1712 0.2569; 0.8448 0.2413 0.4983; 0.8270 0.7593 0.0279; 0.8446 0.9164 0.7471", "Hf": "0.1592 0.2537 0.4677; 0.1672 0.4196 0.7426; 0.0058 0.6673 0.2275; 0.6709 0.9957 0.4690; 0.6759 0.1592 0.7453; 0.8480 0.4181 0.7146; 0.6682 0.4984 0.9898; 0.8440 0.7571 0.4747; 0.6731 0.6764 0.7299", "Sc": "0.1656 0.7604 0.9845; 0.3240 0.0027 0.0007; 0.4965 0.2553 0.9964; 0.3262 0.9908 0.4951; 0.3232 0.1644 0.7423; 0.5053 0.4208 0.7133; 0.3347 0.6801 0.2417; 0.3304 0.5047 0.4700; 0.3310 0.6716 0.7455; 0.6770 0.9935 0.0186; 0.8289 0.4051 0.2567; 0.6501 0.6574 0.2642", "N": "0.0120 0.0006 0.2204; 0.1667 0.2269 0.2367; 0.9908 0.1552 0.4581; 0.1592 0.4216 0.5010; 0.0008 0.0067 0.7136; 0.1486 0.2452 0.7069; 0.0015 0.1669 0.9773; 0.1726 0.4145 0.9797; 0.9979 0.4963 0.2280; 0.1654 0.7705 0.2079; 0.0181 0.6588 0.4600; 0.1471 0.9082 0.4737; 0.0037 0.5173 0.7500; 0.1466 0.7578 0.7326; 0.9840 0.6627 0.9882; 0.1506 0.9295 0.9577; 0.3275 0.9999 0.2376; 0.5000 0.2488 0.2313; 0.3417 0.1682 0.4769; 0.4922 0.3997 0.4817; 0.3302 0.9869 0.7297; 0.5046 0.2429 0.7230; 0.3179 0.1769 0.9742; 0.4896 0.4253 0.9589; 0.3655 0.5077 0.2353; 0.5019 0.7683 0.2148; 0.3279 0.6908 0.4847; 0.4983 0.9104 0.4645; 0.3335 0.5053 0.7077; 0.5002 0.7643 0.7222; 0.3431 0.6632 0.9827; 0.4996 0.9108 0.9720; 0.6375 0.0158 0.2406; 0.8313 0.2293 0.2239; 0.6713 0.1747 0.4787; 0.8700 0.4005 0.4851; 0.6655 0.9869 0.7245; 0.8505 0.2394 0.7109; 0.6822 0.1698 0.9691; 0.8470 0.4026 0.9817; 0.6568 0.4848 0.2141; 0.8272 0.7398 0.2383; 0.6580 0.6927 0.4917; 0.8435 0.9234 0.5015; 0.6817 0.5054 0.7506; 0.8496 0.7535 0.7149; 0.6678 0.6795 0.9776; 0.8480 0.9085 0.9596"}}, "run_times": ["one phase's search with PET-MAD, and its r²SCAN+rVV10 relaxations in our DFT code, 2 runs (93 atoms): 1,062 to 2,431 s each on 8 vCPUs (AMD EPYC).", "r²SCAN+rVV10 relaxations and responses to fields and strains, for 1 phase, in our DFT code (93 atoms): 1,082 s on 16 vCPUs (AMD EPYC).", "the phases relaxed again in r²SCAN, in our DFT code, with steps from PET-MAD (93 atoms): 90 s on 8 vCPUs (AMD EPYC).", "r²SCAN relaxations and responses to fields and strains, for 1 phase, in our DFT code (93 atoms): 654 s on 16 vCPUs (AMD EPYC).", "the phases relaxed again in PBEsol, in our DFT code, with steps from PET-MAD (93 atoms): 80 s on 8 vCPUs (AMD EPYC).", "the phases relaxed again in LDA, in our DFT code, with steps from PET-MAD (93 atoms): 85 s on 8 vCPUs (AMD EPYC).", "HSE06 relaxations and responses to fields and strains, for 1 phase, in our DFT code (93 atoms): 195 s on one H200."]}